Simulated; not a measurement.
{"formula": "FrNpSe2", "space_group": "P6_3/mmc", "property": "Mössbauer parameters", "of": {"nucleus": "237Np"}, "method": {"name": "r²SCAN+rVV10", "program": "dft", "known_error": "In our tests its isomer shifts missed 6 measured ones by 6 mm/s on average, of a range of 92."}, "notes": ["The parameters are for atoms at rest. They are calculated with harder PAW data than usual. Velocities are for the γ ray of 59.54 keV. The coupling is eQVzz, for the ground level's tabulated quadrupole moment Q of +3886 mb (Stone, IAEA, INDC(NDS)-0833, 2021).", "The isomer shift is against NpAl₂, from the density at the nucleus by a straight line that is fitted to the measured shifts of 6 sites. So few sites, of which only one is in a metal, make the known error itself unsure. The one of Np(VI) was missed by 16 mm/s when it was left out of the fit. We haven't compared this nucleus's calculated couplings with measured ones.", "Spin–orbit coupling is left out, which can move the gradients at and beside Np. In our tests it moved some heavy elements' by next to nothing, and Bi's in Bi₂Se₃ by over half.", "The gradients are those of the magnetic state, whose order, uneven filling of the orbitals or slight distortion can give a site a gradient or an asymmetry that the structure's symmetry forbids.", "The remaining notes are on the crystal's structure and ground state.", "Nearly all the compounds of Fr from which the hull is built are copies of like elements' compounds, so a missing competing phase is likelier than usual.", "A partly filled 5f shell has several states in r²SCAN, and a calculation can end in one that is up to 0.1 eV per atom above the lowest, with another gap and another ranking of the magnetic orders.", "The ground state's moments on neptunium are the spins alone, without the orbital moments that spin–orbit coupling brings. The real moments on neptunium, and their order, may be quite different, or they may vanish.", "r²SCAN puts the filled 5f levels of neptunium too high and the empty ones too low, so the real gap may be much wider than r²SCAN's.", "The ground state's two gaps alone don't show whether spin–orbit coupling has inverted the bands.", "With spin–orbit coupling a gap in r²SCAN+rVV10 is usually too narrow, unless the bands are inverted, so it needn't be nearer the real one than the gap without.", "r²SCAN+rVV10 can choose the wrong magnetic order, or give one to a crystal that really has none."], "caution": "The crystal's structure or ground state is in some doubt; see the notes after the results.", "structure": {"cell": {"a": 4.349, "c": 16.968}, "sites": [["Fr", "2c", "1/3", "2/3", 0.25], ["Np", "2a", 0, 0, 0], ["Se", "4f", "1/3", "2/3", 0.5933]], "relaxed_in": "r²SCAN+rVV10", "starting_structure": "a guess, made by putting other elements into another crystal's structure, with its cell estimated from like compounds, by learned potentials and a fit to DFT's volumes"}, "values": {"sites": {"Np": {"isomer_shift_mm_per_s": 24, "quadrupole_coupling_mm_per_s": null}}}, "ground_state": {"method": "r²SCAN+rVV10", "program": "dft", "energy_above_hull_meV_per_atom": 0, "magnetic_order": "antiferromagnetic"}, "notes_on_the_results": {"notes": ["At Np the calculation gives a quadrupole coupling eQVzz of +23.68 mm/s, from Vzz = +12.1 along c and η = 0.08, with Vzz in 10²¹ V/m².", "No quadrupole coupling is given as a value, since the f shell may be partly filled, and this calculation can't be relied on for which of its orbitals are filled.", "No hyperfine field is given, since at Np it usually comes mostly from the 5f electrons' orbital moment, which needs spin–orbit coupling.", "The remaining notes are on the crystal's structure and ground state.", "A distortion to a lower symmetry shifts atoms by up to 0.01 Å, which is averaged out in the structure that is given."]}, "run_times": {"this_property": ["r²SCAN+rVV10 single point with electric field gradients (8 atoms, 324 k-points, spin-polarised, 800 eV cutoff): 87 s on 16 vCPUs (AMD EPYC)."]}}